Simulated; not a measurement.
{"formula": "Ba3In2O6", "space_group": "I4/mmm", "property": "barrier to an ion's migration", "of": {"ion": "Ba", "charge": 2, "mechanism": "vacancy", "path": "the easiest"}, "method": {"name": "HSE06 in a supercell, on paths from nudged elastic bands in the learned potential PET-MAD", "program": "The DFT code, with UPET 0.3.1 and ASE 3.30 for the paths", "known_error": "In our tests on 21 barriers of charged defects in insulators, nearly all of them vacancies, HSE06 missed the measured one by 0.16 eV on average and was too low in 17, where r²SCAN missed by 0.13 eV."}, "notes": ["The barrier is the least energy, above the lowest form of one isolated vacancy, at which the hops that were found join into an endless path. The energy to make the vacancy, its binding to other defects, and zero-point motion are left out.", "The supercell has 99 atoms and repeats every 12.6 Å, with the crystal's lattice held. The vacancy is made by removing Ba²⁺, against a uniform background charge, so no polaron goes with it. The lattice is r²SCAN's, and HSE06's own could give another barrier. The potential has no notion of charge, so its own energies may be those of another charge.", "The potential's own values and the size corrections come from structures that the learned potential PET-MAD relaxed and DFT didn't. The potential was trained on r²SCAN, and has no notion of charge.", "Each energy has its own size correction, for the strain between the defect and its periodic copies, which the potential finds in a cell of 198 atoms. By a sum over point charges, the charge's interaction with its copies makes the barrier too high by about 0.7 eV divided by the static permittivity, which wasn't calculated.", "HSE06 samples the supercell's whole zone with one special k-point.", "An element's sites are numbered in the order in which the structure lists them.", "Fixed settings of the search for hops, unless a run says otherwise: BFGS relaxes the defect's forms to 0.015 eV/Å or for 150 steps, whichever comes first. A band starts with 5 to 9 images between its ends, and has springs of 1 eV/Å² and the improved tangent. FIRE moves it to 0.3 eV/Å or for 25 steps, and then, with its top image climbing and looser limits for the others, to 0.04 eV/Å or for 80 steps. A band that passes a resting place is split there. A top image that hasn't settled is then moved on its own, by BFGS. A hop is given up if its ends relax to other places, if over 0.12 eV/Å is left on its top image, or if an atom jumps over 2.2 Å between images. In a larger cell BFGS relaxes each form and saddle to 0.01 eV/Å or for 110 steps, with a saddle kept from moving along its band. Any band still running 120 minutes into the search is stopped, and so is any relaxation at 180 minutes.", "Fixed settings of DFT's correction of a hop: it takes up to 10 quasi-Newton steps, which start from the potential's force constants and move no atom over 0.2 Å. They end once the next is predicted to change the energy by under 0.02 eV, or 0.06 after the last that is allowed, and that change is added. A saddle whose first forces reach 0.15 eV/Å (rms) is also tested by a step off it, if any step is left. HSE06 takes its own such steps after the semilocal functional's, from that one's geometry and force constants wherever it has settled the cell.", "The remaining notes are on the crystal's structure and ground state.", "The gap of an oxide of Zn, Cd, In or tetravalent Sn in r²SCAN is often half the real one."], "caution": "Some of these results are doubtful; see the notes after them.", "values": {"barrier_eV": 1.14, "path_crosses_the_crystal": "in the ab plane", "hops_calculated_in_DFT": [{"between": "Ba2 and Ba2", "length_Å": 4.2, "direction": "along a", "saddle_above_the_lowest_form_eV": 1.14}, {"between": "Ba2 and Ba2", "length_Å": 4.15, "saddle_above_the_lowest_form_eV": 1.24}], "neighbours_of_the_moving_ion": {"at_the_limiting_saddle": "5 O at 2.57 to 2.69 Å and 2 In at 3.27 Å", "nearest_other_atom_there": "Ba at 3.34 Å", "nearest_O_there_had_they_not_moved": "2.13 to 2.84 Å", "nearest_O_when_it_is_on_its_lattice_site": "5 at 2.57 to 2.99 Å"}, "size_correction_in_the_barrier_eV": -0.06, "by_the_learned_potential_alone": {"barrier_eV": 1.26, "energies_along_the_limiting_hop_without_size_correction_eV": [0.0, 0.18, 0.64, 1.07, 1.26, 1.32, 1.25, 1.05, 0.62, 0.18, 0.0], "limiting_hop_bows_by_Å": 0.7}}, "structure": {"cell": {"a": 4.203, "c": 21.652}, "sites": [["Ba", "2a", 0, 0, 0], ["Ba", "4e", 0, 0, 0.1831], ["In", "4e", 0, 0, 0.3977], ["O", "4e", 0, 0, 0.3016], ["O", "8g", 0, 0.5, 0.084]], "relaxed_in": "r²SCAN", "starting_structure": "a measured one from the Crystallography Open Database"}, "ground_state": {"method": "r²SCAN", "program": "dft", "energy_above_hull_meV_per_atom": 0, "magnetic_order": "none"}, "notes_on_the_results": {"notes": ["As the potential relaxes it, without DFT, the vacancy is lowest at Ba2. It is 0.73 eV higher at Ba1.", "For comparison, r²SCAN by the DFT code puts the limiting saddle 1.26 eV above the same form of the vacancy, with the same correction for the cell's size, where HSE06 has 1.14.", "On the vacancy as r²SCAN had relaxed it, HSE06 found forces of 0.10 eV/Å (rms), and took 1 step, which moved atoms by up to 0.03 Å. On the saddle as r²SCAN had relaxed it, HSE06 found forces of 0.10 eV/Å (rms), and took 1 step, which moved atoms by up to 0.03 Å.", "HSE06's barrier was sought only for the easiest path. In the semilocal functional, the easiest path takes 1.26 eV, and joining hops into one network in all three directions takes 3.61 eV, by a calculation that rests partly on structures which only the potential relaxed.", "In the supercell the potential has 1.32 eV for the saddle that limits its own easiest path, and on the same structures, with no atom moved, a second potential, PET-OMat, has 1.36 eV.", "The search follows a limited number of forms and hops, and can miss a lower path. Of 7 candidate hops, 4 were followed to a saddle."]}, "run_times": {"this_property": ["HSE06 single point, 7 runs: from 13 s (11 atoms, 25 k-points) to 7.3 min (98 atoms, 1 k-point, charged cell) on 16 vCPUs (AMD EPYC), summing to 38 min.", "r²SCAN single point, 7 runs: from 3 s (11 atoms, 25 k-points) to 2.4 min (98 atoms, 1 k-point, charged cell) on 4 vCPUs (AMD EPYC), summing to 13 min.", "The learned potential PET-MAD, relaxations and nudged elastic bands for a vacancy's hops (98 atoms, at least 4 paths, minima and saddles relaxed again with 197 atoms): 2.8 min on 16 vCPUs (Intel Xeon).", "The learned potential PET-MAD, finite-difference Hessian to precondition DFT's steps, 3 runs (98 atoms): 84 s to 1.7 min each on 4 vCPUs, summing to 4.7 min.", "Together these used 12 vCPU-hours."]}}